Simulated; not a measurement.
{"formula": "PbSO4", "space_group": "Pnma", "property": "relaxed structure and ground state", "method": {"name": "rev-vdW-DF2", "program": "VASP 6.6.1", "in_general": "The crystal is relaxed with density functional theory in VASP, a plane-wave PAW code, using rev-vdW-DF2, a nonlocal van der Waals functional, with spin. DFT starts from a learned potential's guess (PET-MAD or PET-OMat) where that lies near the starting structure, and from the starting structure too where the guess goes far. A few collinear magnetic orders are tried wherever a moment survives, and the relaxation keeps the starting symmetry unless such an order lowers it. All this is at 0 K, for perfectly ordered crystals, without zero-point energy, spin–orbit coupling or a Hubbard U. VASP gives the energies, forces and stresses, and our own optimiser moves the atoms and the cell, with the stress corrected for the finite cutoff.", "caveats": ["Spin–orbit coupling, which is left out, may narrow this gap. In our tests on 186 insulators with lead, pooled over methods from PBE and r²SCAN to hybrids and G₀W₀, it took 0.3 eV off the gap in the median, and up to 1.4."]}, "structure": {"cell": {"a": 8.464, "b": 5.426, "c": 6.988}, "sites": [["Pb", "4c", 0.1861, 0.25, 0.1666], ["S", "4c", 0.0645, 0.25, 0.6832], ["O", "4c", 0.1977, 0.25, 0.5426], ["O", "4c", 0.4078, 0.25, 0.9091], ["O", "8d", 0.0805, 0.0251, 0.809]], "relaxed_in": "rev-vdW-DF2", "starting_structure": "a measured one from the Crystallography Open Database", "before_relaxation": {"space_group": "Pnma", "cell": {"a": 8.48, "b": 5.398, "c": 6.958}, "sites": [["Pb", "4c", 0.1878, 0.25, 0.1672], ["S", "4c", 0.0638, 0.25, 0.6837], ["O", "4c", 0.1928, 0.25, 0.5474], ["O", "4c", 0.4079, 0.25, 0.9047], ["O", "8d", 0.0809, 0.0253, 0.809]]}}, "values": {"volume_Å3_per_atom": 13.37, "density_g_per_cm3": 6.28, "formation_energy_eV_per_atom": -1.528, "band_gap_eV": 4.08, "least_direct_gap_eV": 4.31, "magnetic_order": "none"}, "measured": ["Measured at an unlisted temperature: a = 8.480 Å, b = 5.398 Å and c = 6.958 Å (Antao, American Mineralogist, 2012; COD 9015524). The relaxed volume is 0.8% larger. In the measured cell, the relaxed fractional coordinates put every atom within 0.06 Å of its measured place."], "notes_on_the_results": {"notes": ["Relaxed PbSO₄: space group Pnma, 24 atoms in the primitive cell, 13.37 Å³ per atom, 6.28 g/cm³", "Neighbours: Pb has 10 O at 2.60 to 3.01 Å [2 more O at 3.30 Å]. S has 4 O (1 at 1.48, 1 at 1.49 and 2 at 1.51 Å). O1 has 1 S at 1.49 Å and 3 Pb (1 at 2.63 and 2 at 3.01 Å). O2 has 1 S at 1.48 Å and 1 Pb at 2.60 Å (S–O–Pb 162°). O3 has 1 S at 1.51 Å and 3 Pb (1 at 2.67, 1 at 2.71 and 1 at 2.92 Å).", "Formation energy: −1.528 eV per atom, from fcc Pb (space group Fm-3m), orthorhombic S₈ (space group Fddd) and O₂ molecules.", "Magnetism: no moments survive from a start with parallel spins.", "Band gap (rev-vdW-DF2): 4.08 eV, indirect, from a point near k = (0, 0.25, 0) to the zone-boundary point k = (0, 0.5, 0.5). The least direct gap is 4.31 eV, at the zone-boundary point k = (0, 0.5, 0.5). Spin–orbit coupling, which is left out, may narrow this gap. In our tests on 186 insulators with lead, pooled over methods from PBE and r²SCAN to hybrids and G₀W₀, it took 0.3 eV off the gap in the median, and up to 1.4. Here k is in the reciprocal axes of the conventional cell."]}, "run_times": {"this_calculation": ["VASP, rev-vdW-DF2 single point (24 atoms, 16 k-points, spin-polarised, light settings): 77 s on 32 vCPUs (Intel Xeon).", "The learned potential PET-OMat, finite-difference Hessian to precondition DFT's relaxation, 2 runs (24 atoms): 9 to 11 s each on 4 vCPUs (Intel Xeon).", "VASP, rev-vdW-DF2 relaxation, 2 runs (24 atoms): 3.8 min (16 k-points, 5 steps) and 5.2 min (72 k-points, 3 steps) on 32 vCPUs.", "VASP, rev-vdW-DF2 single point with band energies (24 atoms, 36 k-points, bands at 80 k-points): 6.2 min on 32 vCPUs (AMD EPYC).", "Together these used 8.8 vCPU-hours."]}}